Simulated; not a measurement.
{"material": "amorphous Ga₂O₃", "defect": "P in place of O", "method": "These results are calculated by density functional theory, in the hybrid HSE06 unless a key names another functional. The film is modelled by 6 periodic cells, with no surface, which were chosen from 8 for a low energy and a wide gap. First the learned potential PET-MAD-S 1.6 quenched them from the melt at about 50 K/ps, with springs to keep hot anions from pairing. r²SCAN then aged each by keeping whichever of over 100 local disturbances lowered it, and r²SCAN+rVV10 relaxed it to zero stress. Plain r²SCAN then relaxed its atoms once more. Each site is a random O atom of a cell. The film only relaxes about the defect, and isn't melted or annealed with it, so an impurity that was there during growth may be bonded otherwise. Our plane-wave PAW DFT code relaxed each charge at fixed volume and spin, first in r²SCAN (500 eV) from distorted starts and from the neighbouring charges' structures, and then in HSE06 (450 eV) from the best of those, at the k-point (¼, ¼, ¼), with Γ too for the band edges. Spin–orbit coupling and zero-point motion are left out. Charged cells have Kumagai and Oba's correction, and vertical levels that of Gake et al., both in our own code, with the film's dielectric constants from perturbation theory in r²SCAN, at Γ in one to three of its cells.", "known_error": "In our tests, mostly on vacancies, H and main-group guests in oxides and nitrides, a site's thermodynamic level in HSE06 moved by 0.05 eV in VASP at the same structures (root mean square), by 0.2 in a cell four times as large, and by 0.2 with 60% more starts, which moved a mean of six sites by 0.1. Most hardly moved, and a few by 1 eV or more. Those starts moved HSE06's vertical levels by 0.4 eV, and formation energies in both HSE06 and r²SCAN by 0.2, apart from two sites in Si₃N₄. Where we compared them, HSE06's gaps of such cells lay from about 1.5 eV under measured ones (SiO₂ and AlN) to about 1 over (Nb₂O₅), so whether a level near an edge is in a real film's gap isn't settled.", "check_against_measurements": "In HSE06, eleven vertical levels in amorphous oxides were 0.9 eV from measured absorption, photoemission and detrapping energies (root mean square), which misses our bar of 0.6, though an absorption also has the attraction that these leave out. The error in a change was 1.2 eV, against 2.1 for predicting none. HSE06's thermodynamic levels in two silicate glasses failed against redox potentials in melts: under 80% of pairs were in order, and changes were worse than predicting none. A melt compensates each charge and these cells don't, and the errors follow the defect's charge, by about 1 eV for each unit.", "definitions": "A level is the Fermi level at which two relaxed charges are equal in energy, whatever barrier lies between them. A vertical level keeps the atoms of its first charge, and has no attraction between electron and hole. Each method's edges are its own highest filled and lowest empty levels of the same cell with nothing added. They can be tail states, and they and the film's own traps can lie on the miscoordinated atoms that a fast quench leaves. U is the level at which a charge gains an electron less that at which it loses one. It is given only at sites where every carrier is on or beside the defect, so its mean needn't be the difference of the mean levels. A carrier counts as spread if under about half of it lies in a sphere of 15 atoms' volume. So small a cell can't hold a shallow, hydrogen-like state. A state with no unpaired electron is spin-restricted. Each method has its own state of each charge, which is the lowest that it found, except that one with a spread carrier has to be 0.7 eV lower to count, and one with a carrier trapped elsewhere 0.5 eV. Charges that weren't tried can be lower, as the film itself can trap further carriers. A bond is any contact within 0.45 Å of the covalent radii's sum that no third atom bridges at over 80°. Formation energies have the Fermi level at the method's own valence edge, and exchange atoms with black P and O₂ molecules. They leave out what the glass itself gained, where undoing the defect shows a gain. An atom's spin or share is that in its Voronoi cell.", "charges_tried": ["+1", "0", "−1"], "site": "3 of 6", "place_angstrom": [1.43, 5.0, 0.78], "bonds_of_the_O_that_was_there_in_r2scan": "Ga at 1.84, Ga at 1.86, Ga at 2.01 Å", "the_host_cells_atoms_by_number_of_bonds_in_r2scan": {"Ga": {"4": 22, "5": 18, "6": 2}, "O": {"2": 3, "3": 56, "4": 4}}, "structure_before_relaxing_made_from_the_r2scan_host": {"lattice_angstrom": [[10.806, -0.07, -0.035], [-0.07, 10.583, -0.112], [-0.035, -0.112, 10.745]], "positions_angstrom": {"Ga1": [9.25, 9.66, 7.67], "Ga2": [9.23, 6.94, 7.1], "Ga3": [9.33, 4.71, 9.43], "Ga4": [7.07, 9.95, 10.01], "Ga5": [5.19, 6.93, 9.35], "Ga6": [2.98, 9.05, 2.95], "Ga7": [3.52, 6.32, 3.69], "Ga8": [4.7, 2.98, 5.58], "Ga9": [5.3, 7.41, 1.64], "Ga10": [4.58, 8.32, 5.96], "Ga11": [6.98, 2.64, 0.25], "Ga12": [6.96, 1.22, 7.16], "Ga13": [1.47, 4.55, 2.58], "Ga14": [0.19, 9.32, 2.29], "Ga15": [6.44, 6.15, 4.71], "Ga16": [2.56, 6.43, 0.53], "Ga17": [10.35, 1.29, 6.19], "Ga18": [8.07, 5.56, 0.99], "Ga19": [10.37, 1.89, 3.12], "Ga20": [6.03, 4.12, 8.46], "Ga21": [1.74, 10.31, -0.12], "Ga22": [2.32, 7.9, 8.3], "Ga23": [1.24, 3.4, 8.19], "Ga24": [3.61, 5.46, 6.91], "Ga25": [7.68, 8.98, 5.11], "Ga26": [8.5, 3.92, 6.48], "Ga27": [1.06, 5.81, 5.72], "Ga28": [9.66, 6.29, 3.71], "Ga29": [7.96, 0.65, 2.39], "Ga30": [4.7, 3.48, 2.39], "Ga31": [4.65, 10.1, 8.8], "Ga32": [5.39, 0.29, 4.36], "Ga33": [8.11, 8.37, 2.28], "Ga34": [7.47, 3.68, 3.42], "Ga35": [2.36, 1.11, 4.75], "Ga36": [1.15, 9.05, 5.66], "Ga37": [2.24, 0.47, 7.78], "Ga38": [9.81, 0.41, 0.25], "Ga39": [1.0, 3.13, 0.18], "Ga40": [4.85, 0.37, 1.41], "Ga41": [10.54, 7.56, 10.1], "Ga42": [3.93, 2.06, 10.05], "O43": [7.3, 3.02, 7.6], "O44": [4.03, 2.16, 1.29], "O45": [7.8, 7.31, 4.15], "O46": [8.97, 5.25, 7.72], "O47": [2.43, 10.4, 5.97], "O48": [5.88, 9.41, 5.22], "O49": [7.6, 4.71, 5.08], "O50": [1.52, 7.55, 6.65], "O51": [6.42, -0.01, 8.35], "O52": [4.71, 4.01, 7.12], "O53": [0.65, 1.14, 10.65], "O54": [0.64, 2.98, 2.08], "O55": [6.47, 5.82, 8.82], "O56": [2.88, 5.59, 5.24], "O57": [3.67, 0.01, 10.57], "O58": [6.49, 3.72, 1.75], "O59": [2.41, 3.07, 9.69], "O60": [0.94, 1.73, 7.51], "O61": [1.57, 7.26, 9.98], "O62": [0.52, 1.32, 4.57], "O63": [8.13, 8.39, 6.76], "O64": [10.63, 9.95, 6.46], "O65": [3.3, 4.61, 2.74], "O66": [6.13, 0.89, 2.8], "O67": [9.85, 7.72, 2.46], "O68": [3.65, 0.28, 3.68], "O69": [5.66, 8.67, 9.78], "O70": [8.1, 9.8, 3.56], "O71": [9.49, 6.14, 10.61], "O72": [8.54, 1.73, 0.84], "O73": [4.73, 9.13, 1.98], "O74": [5.32, 6.62, 6.1], "O75": [4.41, 6.54, 0.26], "O76": [7.93, 4.1, 10.45], "O77": [6.15, 0.88, 0.12], "O78": [3.61, 6.48, 8.43], "O79": [10.01, 7.96, 8.4], "O80": [10.68, 3.52, 9.43], "O81": [7.88, 9.71, 0.99], "O82": [1.64, 4.89, 7.27], "O83": [8.57, 0.55, 6.6], "O84": [5.33, 6.34, 3.2], "O85": [2.98, 2.71, 5.21], "O86": [10.66, 9.24, 0.26], "O87": [1.9, 9.82, 1.63], "O88": [10.09, 0.29, 2.22], "O89": [3.86, 1.15, 8.33], "O90": [1.13, 9.03, 3.87], "O91": [0.55, 5.44, 3.86], "O92": [7.11, 7.12, 1.27], "O93": [5.56, 3.56, 4.05], "O94": [5.72, 1.45, 5.79], "O95": [3.53, 8.1, 4.49], "O96": [8.68, 5.05, 2.66], "O97": [2.68, 7.2, 2.23], "O98": [8.57, 2.17, 3.53], "O99": [9.99, 3.09, 6.06], "O100": [3.92, 8.87, 7.59], "O101": [8.78, 10.36, 9.31], "O102": [1.69, 9.66, 8.81], "O103": [5.48, 3.07, 9.85], "O104": [10.1, 6.5, 5.55], "P105": [1.43, 5.0, 0.78]}}, "gap_in_hse06_ev": 3.79, "gap_in_r2scan_ev": 2.62, "levels": [{"charges": "+1/0", "above_valence_edge_in_hse06_ev": 3.36, "below_conduction_edge_in_hse06_ev": 0.43, "above_valence_edge_in_r2scan_ev": 2.27}, {"charges": "0/−1", "above_valence_edge_in_hse06_ev": 2.32, "below_conduction_edge_in_hse06_ev": 1.47, "above_valence_edge_in_r2scan_ev": 1.54}, {"charges": "+1/−1", "above_valence_edge_in_hse06_ev": 2.84, "below_conduction_edge_in_hse06_ev": 0.95, "above_valence_edge_in_r2scan_ev": 1.9}], "vertical_levels": [{"from_charge": "0", "to_charge": "+1", "above_valence_edge_in_hse06_ev": 0.31, "below_conduction_edge_in_hse06_ev": 3.48}, {"from_charge": "0", "to_charge": "−1", "above_valence_edge_in_hse06_ev": 3.41, "below_conduction_edge_in_hse06_ev": 0.38}, {"from_charge": "−1", "to_charge": "0", "above_valence_edge_in_hse06_ev": 1.26, "below_conduction_edge_in_hse06_ev": 2.53}], "u_by_charge_in_hse06_ev": {"0": -1.03}, "states_in_hse06": [{"charge": "+1", "unpaired_electrons": 0, "carriers": "on or beside the defect", "lowest_of_the_charges_tried_at_fermi_levels": "below 2.84 eV", "formation_energy_in_r2scan_ev": 2.84, "correction_included_in_hse06_ev": 0.22, "bonds_of_the_added_P": "O at 1.71, Ga at 2.23, Ga at 2.40 Å", "new_bonds_between_anions": ["O59–P105 at 1.71 Å"], "other_minima": [{"uncorrected_energy_over_this_in_hse06_ev": 0.13, "unpaired_electrons": 0}], "unpaired_electrons_tried_in_either_method": [0, 2], "starts": {"HSE06": 2, "r²SCAN": 17}, "largest_force_ev_per_angstrom": 0.008, "relaxed_positions_of_atoms_that_moved_over_0.15_angstrom": {"Ga1": [9.38, 9.4, 7.77], "Ga2": [9.33, 6.83, 7.01], "Ga5": [5.33, 6.98, 9.32], "Ga8": [4.54, 3.01, 5.6], "Ga9": [5.45, 7.46, 1.73], "Ga10": [4.63, 8.47, 5.93], "Ga13": [1.46, 4.61, 2.24], "Ga15": [6.56, 6.32, 4.69], "Ga16": [2.9, 6.62, 0.47], "Ga17": [10.17, 1.06, 6.05], "Ga21": [1.74, 10.04, -0.18], "Ga23": [0.32, 3.37, 7.57], "Ga24": [4.06, 5.72, 6.81], "Ga25": [7.82, 9.21, 5.23], "Ga26": [8.3, 3.93, 6.51], "Ga28": [9.81, 6.26, 3.65], "Ga33": [8.21, 8.43, 2.38], "Ga37": [2.14, 0.59, 7.79], "Ga38": [9.69, 0.14, 0.29], "Ga39": [0.49, 2.7, 0.04], "Ga41": [10.69, 7.43, 10.1], "Ga42": [3.83, 2.11, 10.23], "O45": [7.89, 7.47, 4.2], "O51": [6.33, 0.13, 8.4], "O53": [0.54, 0.83, 10.51], "O54": [0.47, 3.01, 1.91], "O56": [3.02, 5.55, 5.31], "O59": [2.23, 3.22, 10.29], "O60": [0.68, 1.59, 7.45], "O61": [1.81, 7.63, 10.09], "O64": [10.46, 9.78, 6.32], "O74": [5.46, 6.78, 6.11], "O75": [4.71, 6.63, 0.27], "O79": [10.16, 7.76, 8.38], "O80": [10.3, 3.19, 9.26], "O82": [1.17, 4.85, 7.23], "O83": [8.37, 0.39, 6.33], "O86": [10.65, 9.08, 0.28], "O89": [3.66, 1.33, 8.5], "O91": [0.71, 5.44, 3.71], "O92": [7.24, 7.18, 1.35], "O94": [5.53, 1.45, 5.84], "O97": [2.83, 7.21, 2.22], "O99": [9.77, 2.93, 6.23], "O103": [5.39, 3.1, 9.96], "P105": [1.63, 4.9, -0.14]}}, {"charge": "0", "unpaired_electrons": 1, "carriers": "on or beside the defect", "formation_energy_in_r2scan_ev": 5.11, "bonds_of_the_added_P": "Ga at 2.21, Ga at 2.37, Ga at 2.38 Å", "atoms_with_most_spin": [{"atom": "P105", "spin": 0.68}], "unpaired_electrons_tried_in_either_method": [1], "starts": {"HSE06": 1, "r²SCAN": 23}, "largest_force_ev_per_angstrom": 0.025, "relaxed_positions_of_atoms_that_moved_over_0.15_angstrom": {"Ga1": [10.25, 9.48, 8.19], "Ga3": [9.02, 4.67, 9.42], "Ga4": [7.16, 9.86, 9.89], "Ga9": [5.33, 7.45, 1.78], "Ga10": [4.68, 8.48, 5.96], "Ga11": [6.91, 2.52, 0.31], "Ga13": [1.37, 4.62, 2.38], "Ga15": [6.57, 6.32, 4.73], "Ga16": [2.89, 6.86, 0.44], "Ga17": [10.15, 1.12, 6.07], "Ga18": [7.8, 5.4, 1.08], "Ga20": [5.9, 3.97, 8.54], "Ga21": [1.78, 10.0, -0.16], "Ga22": [2.48, 8.03, 8.22], "Ga23": [0.34, 3.44, 7.67], "Ga24": [4.01, 5.68, 6.81], "Ga25": [7.91, 9.32, 5.35], "Ga26": [8.31, 3.96, 6.52], "Ga37": [2.17, 0.67, 7.74], "Ga38": [9.71, 0.15, 0.35], "Ga39": [0.7, 2.74, -0.02], "Ga41": [10.41, 7.2, 10.34], "Ga42": [3.72, 2.09, 10.19], "O45": [7.97, 7.3, 4.13], "O47": [2.27, 10.5, 5.97], "O53": [0.54, 0.82, 10.6], "O54": [0.52, 3.02, 1.89], "O55": [6.4, 5.67, 8.74], "O59": [2.25, 3.15, 10.09], "O60": [0.65, 1.64, 7.51], "O61": [2.43, 8.15, 10.07], "O63": [8.06, 8.25, 6.8], "O64": [10.4, 9.78, 6.36], "O71": [8.95, 6.13, 10.54], "O74": [5.43, 6.76, 6.12], "O75": [4.68, 6.54, 0.3], "O76": [7.74, 3.96, 10.46], "O79": [10.24, 7.65, 8.51], "O80": [10.37, 3.41, 9.37], "O81": [8.03, 9.63, 0.92], "O82": [1.25, 4.89, 7.27], "O83": [8.34, 0.56, 6.11], "O85": [2.83, 2.75, 5.19], "O86": [10.74, 8.98, 0.25], "O89": [3.74, 1.27, 8.39], "O92": [7.1, 7.1, 1.43], "O94": [5.53, 1.44, 5.84], "O97": [2.93, 7.31, 2.25], "O99": [9.81, 3.0, 6.3], "O100": [3.93, 9.07, 7.54], "O101": [8.93, 10.22, 9.24], "O102": [1.34, 9.79, 8.57], "O103": [5.35, 2.96, 9.94], "P105": [1.09, 5.61, 0.24]}}, {"charge": "−1", "unpaired_electrons": 0, "lowest_of_the_charges_tried_at_fermi_levels": "above 2.84 eV", "formation_energy_in_r2scan_ev": 6.65, "correction_included_in_hse06_ev": 0.12, "bonds_of_the_added_P": "Ga at 2.19, Ga at 2.30, Ga at 2.31 Å", "unpaired_electrons_tried_in_either_method": [0], "starts": {"HSE06": 1, "r²SCAN": 11}, "largest_force_ev_per_angstrom": 0.024, "relaxed_positions_of_atoms_that_moved_over_0.15_angstrom": {"Ga1": [10.28, 9.47, 8.2], "Ga3": [9.1, 4.66, 9.46], "Ga4": [7.19, 9.87, 9.88], "Ga9": [5.26, 7.45, 1.78], "Ga10": [4.67, 8.46, 5.94], "Ga13": [1.3, 4.76, 2.29], "Ga15": [6.57, 6.3, 4.73], "Ga16": [2.85, 6.81, 0.4], "Ga17": [10.17, 1.11, 6.05], "Ga18": [7.8, 5.45, 1.06], "Ga19": [10.38, 1.94, 2.97], "Ga20": [5.93, 3.98, 8.52], "Ga21": [1.79, 10.02, -0.16], "Ga22": [2.47, 8.01, 8.23], "Ga23": [0.38, 3.4, 7.68], "Ga24": [3.99, 5.66, 6.81], "Ga25": [7.91, 9.28, 5.34], "Ga26": [8.35, 3.97, 6.52], "Ga37": [2.21, 0.68, 7.74], "Ga38": [9.73, 0.18, 0.34], "Ga39": [0.75, 2.8, -0.07], "Ga41": [10.48, 7.17, 10.44], "Ga42": [3.77, 2.03, 10.11], "O45": [7.95, 7.34, 4.17], "O47": [2.3, 10.48, 5.97], "O53": [0.56, 0.85, 10.65], "O54": [0.55, 3.06, 1.87], "O55": [6.4, 5.69, 8.71], "O59": [2.25, 2.89, 9.76], "O60": [0.69, 1.62, 7.44], "O61": [2.45, 8.16, 10.07], "O63": [8.08, 8.26, 6.83], "O64": [10.42, 9.77, 6.35], "O65": [3.17, 4.66, 2.64], "O71": [8.95, 6.15, 10.54], "O74": [5.42, 6.75, 6.11], "O75": [4.67, 6.53, 0.27], "O76": [7.74, 3.99, 10.45], "O79": [10.27, 7.65, 8.56], "O80": [10.3, 3.28, 9.31], "O81": [8.04, 9.65, 0.91], "O82": [1.24, 4.87, 7.25], "O83": [8.36, 0.53, 6.08], "O86": [10.75, 9.01, 0.27], "O92": [7.05, 7.13, 1.44], "O97": [3.06, 7.32, 2.21], "O99": [9.84, 2.99, 6.28], "O100": [3.94, 9.02, 7.54], "O101": [8.96, 10.24, 9.23], "O102": [1.36, 9.81, 8.57], "O103": [5.37, 2.97, 9.91], "P105": [1.08, 5.54, 0.13]}}]}